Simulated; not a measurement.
{"formula": "LiSm2IrO6", "space_group": "P2_1/c", "property": "magnetic ordering temperature, exchange couplings and magnons", "method": {"name": "r²SCAN fit to collinear orders' energies, with a classical Monte Carlo", "program": "Our DFT code and UppASD 6.0.2", "known_error": "On insulators in our tests, it came within a quarter of the measured ordering temperature for 8 of 17, and was mostly too high."}, "notes": ["These values belong to the calculated collinear order, which may well not be the real one, and another order would have others.", "The couplings are from the energies of collinear orders, with the relaxed crystal held. 18 runs were made, in cells of up to 40 atoms. The k-meshes have 45 to 90 points.", "The model leaves out anisotropy, which can hold a collinear order against a small gain.", "The Curie–Weiss temperature is much rougher than an ordering temperature, and can have the wrong sign where couplings compete.", "A coupling's neighbours are the number of such pairs that an atom of its first site has, on average.", "With the same couplings, quantum spins S would have mean-field and Curie–Weiss temperatures (S + 1)/S times as large as these classical ones.", "The values leave out spin–orbit coupling.", "The remaining notes are on the crystal's structure and ground state.", "Sm is calculated as trivalent, with its 4f electrons held in the core, so their moment and levels are left out. Its PAW file is pslibrary's, regenerated with an added f projector that was set by agreement with VASP.", "Sm's empty 4f level may really lie below the conduction band, and narrow the gap.", "The ground state's values with spin–orbit coupling are our DFT code's without it, plus the changes that VASP finds in r²SCAN, since our DFT code can't add it with our PAW files that hold 4f electrons in the core.", "The magnetic orders were compared without spin–orbit coupling, which is strong on Ir, and can change which is lowest.", "r²SCAN can choose the wrong magnetic order, or give one to a crystal that really has none."], "caution": "Some of these results are doubtful; see the notes after them.", "values": {"neel_temperature_without_4f_moments_K": null, "mean_field_temperature_without_4f_moments_K": null, "curie_weiss_temperature_without_4f_moments_K": 4.2, "model_keeps_the_order": false, "magnon_bandwidth_meV": null, "mean_spins_with_what_they_induce_μB": {"Ir": 2.0}, "chief_couplings": [{"pair": "Ir–Ir", "distance_Å": 5.34, "neighbours": 2, "spins": "parallel", "J_meV": 0.93}, {"pair": "Ir–Ir", "distance_Å": 5.42, "neighbours": 4, "spins": "half opposed", "J_meV": -0.26}, {"pair": "Ir–Ir", "distance_Å": 5.55, "neighbours": 4, "spins": "half opposed", "J_meV": 3.68}, {"pair": "Ir–Ir", "distance_Å": 5.72, "neighbours": 2, "spins": "opposed", "J_meV": -6.2}, {"pair": "Ir–Ir", "distance_Å": 7.7, "neighbours": 2, "spins": "parallel", "J_meV": -0.65}, {"pair": "Ir–Ir", "distance_Å": 7.82, "neighbours": 2, "spins": "opposed", "J_meV": -0.37}]}, "structure": {"cell": {"a": 5.336, "b": 5.72, "c": 9.215, "beta": 123.4}, "sites": [["Li", "2a", 0, 0, 0], ["Sm", "4e", 0.2269, 0.0755, 0.7453], ["Ir", "2d", 0.5, 0, 0.5], ["O", "4e", 0.1437, 0.1869, 0.4481], ["O", "4e", 0.2755, 0.7132, 0.4477], ["O", "4e", 0.3517, 0.032, 0.2503]], "relaxed_in": "r²SCAN", "starting_structure": "a measured one from the Crystallography Open Database"}, "ground_state": {"method": "r²SCAN", "program": "our DFT code", "energy_above_hull_meV_per_atom": 0, "magnetic_order_without_4f_moments": "antiferromagnetic"}, "notes_on_the_results": {"notes": ["They are fitted to E = −Σ J e·e over pairs of unit vectors, so a positive J favours parallel spins. There are 7 couplings, out to 9.2 Å, which take in those of longer bonds. Of the couplings, 1 is too small to tell from none, and taken as none. The fit has no separate term for one bond within that reach. The fit misses the energies by 0.23 meV per spin, where those energies span 22 meV per spin. So large a misfit could hide weak couplings that matter, so the results are rough. The 4f spins of Sm are left out, since those electrons are held in the core. So these results are for the other spins alone. In the real crystal the 4f spins couple to those, which can change the order, its temperature and its magnons, most where the other spins' own couplings are weak. One of the orders lies 1.2 meV per spin below the calculated order.", "All of one atom's couplings add up to: Ir +13.7 meV. In such a sum each counts as positive where it favours this order. In the model, parallel spins lie 6.3 meV per spin above this order, with the structure held.", "Cooled in UppASD, the model ends in a spiral or canted state, 1.3 meV per spin below this order. That gain is 16.2% of the cooled state's energy. In that state the Ir–Ir pairs at 5.55 Å that are opposed in this order have a mean cosine of +0.05, and the Ir–Ir pairs at 5.55 Å that are parallel in this order have a mean cosine of +0.05.", "In a classical Monte Carlo (UppASD) the cooled state orders at 27 K, against 63 K in mean field. Since that state isn't the collinear order that was calculated, neither of its temperatures is given as a value.", "The remaining notes are on the crystal's structure and ground state.", "The ground state's band edges weren't searched for again with spin–orbit coupling, so its gap with that may be too wide.", "Without a U, the gap in r²SCAN of a compound with moments on an open d shell can be several times too narrow.", "By the formula's charges, its Ir has four 5d electrons, and in an octahedron spin–orbit coupling usually leaves such an ion with no moment (J = 0). So the real crystal may well have no moments on Ir, and no order of them. In our tests K₂OsBr₆ and Ba₂YIrO₆ kept their moments even with the coupling, though both are really non-magnetic (Warzanowski et al., doi:10.1103/PhysRevB.108.125120, 2023; and Hammerath et al., arXiv:1707.06027, 2017)."]}, "run_times": {"this_property": ["Our DFT code, r²SCAN single point, 18 runs (spin-polarised): from 14 s (20 atoms, 90 k-points) to 51 s (40 atoms, 50 k-points) on 16 vCPUs (AMD EPYC), summing to 8.0 min.", "UppASD, classical Heisenberg Monte Carlo temperature scan with the model's ground state (4 spins and 32 couplings per cell, supercells of some thousands of spins): 85 s on 16 vCPUs (AMD EPYC).", "Together these used 2.5 vCPU-hours."]}}